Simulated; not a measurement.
{"material": "amorphous SiO₂/largely crystalline HfO₂ with an oxide layer of 50% Tb and 50% Tm", "family": "dipole layers between amorphous silica and largely crystalline hafnia", "design": {"dopant": "Tb", "codopant": "Tm", "share": 50}, "added_cations_1e14_per_cm2": {"Tb": 3.63, "Tm": 3.63}, "method": "Learned potentials made this structure. NEP89 quenched the two films, and PET-MAD relaxed them, and then, with every mass set to 25 u, melted the middle of the stack at 5000 K, held it at 3200 K for 4.5 ps, cooled it to 1400 K in 9 ps and then to 100 K, and relaxed it. r²SCAN in our DFT code at 500 eV (PAW, Γ point, dipole correction) then relaxed it for up to 12 steps, towards 0.12 eV/Å. Atoms tagged 0 stayed where the potentials put them, and those tagged 2 moved as one body. The undoped stacks' and crystalline oxides' values were calculated beforehand in our DFT code, with the same PAW files. A threshold shift is the vacuum step of a blank, which is the same stack with a layer of HfO₂, less this stack's. The learned potential is poor for open 4f shells, so it melted Y in place of Tb, and only the DFT relaxation tells the two apart. There Tb is trivalent, with its 4f electrons held in the core, so their levels are left out of the gap. The learned potential is poor for open 4f shells, so it melted Lu in place of Tm, and only the DFT relaxation tells the two apart. There Tm is trivalent, with its 4f electrons held in the core, so their levels are left out of the gap.", "check_against_measurements": "This method missed its check: for six elements, differences between mean shifts were 0.32 V off, where 0.25 was allowed and predicting no change gives 0.44. That supports a large change's direction, and not its size. The other quantities are unchecked. No measured shift was compared for Tb. No measured shift was compared for Tm.", "limits": "There is no silicon channel, gate metal or fixed charge, and the layer was put at the interface by hand. The potentials have no explicit long-range electrostatics. PET-MAD's energies favour large dipoles more than r²SCAN's do, so it probably exaggerates differences between layers. The slab's free faces can set its gap. The melt's height is fixed by an assumed volume for each oxide, which the added thickness mostly repeats.", "note": "This is one small glass. Its step scatters from glass to glass by 0.6 to 1.2 V, depending on the layer, so only the mean of many is a prediction. A state's shares are as our DFT code divides it among the atoms, and another division would give other shares.", "caution": "Some of these results are doubtful; see the notes after them.", "zero_of_the_shifts": "The blank only adds HfO₂ to HfO₂, which should shift nothing, yet its vacuum step lies 0.26 ± 0.05 V from that of the stack with no layer, for an unknown cause. So the zero of these shifts is unsure by about that much, and those from the blank were mostly more negative than the measured ones.", "threshold_shift_of_all_cells_V": {"mean": -0.295, "standard_error": 0.077, "cells": 128, "mean_from_the_stack_with_no_layer": -0.03}, "r2SCAN": {"vacuum_step_hafnia_less_silica_eV": -3.131, "slab_gap_eV": 2.384, "highest_filled_state_shares": {"O": 0.94, "Si": 0.03, "Hf": 0.0, "Tm": 0.0, "Tb": 0.02}, "lowest_empty_state_shares": {"O": 0.39, "Si": 0.0, "Hf": 0.61, "Tm": 0.0, "Tb": 0.0}, "threshold_shift_V": 1.513, "largest_force_left_eV_per_angstrom": 0.115, "dopants": {"Tb": {"effective_coordination_number": 4.84, "oxygen_bond_angstrom": 2.248, "share_of_its_oxygens_on_Si": 0.65, "share_of_its_oxygens_on_Hf": 0.45}, "Tm": {"effective_coordination_number": 4.55, "oxygen_bond_angstrom": 2.168, "share_of_its_oxygens_on_Si": 0.76, "share_of_its_oxygens_on_Hf": 0.29}}, "Si_O_Si_bridges": 37, "oxygens_on_one_Si": 22, "O_O_bonds": 0}, "structure_from_the_learned_potentials": {"cell_angstrom": [10.5, 10.5, 29.0], "elements": "O O O O Si O Si O O O O O Si O O Si Si Si O Si Si O O O Si O Si O O Si O O O Si O O O O O Si Si O O Si O O O O O Si Si O O O O O O Si Si O Si O O O Si Si O O Si O O Si O O Hf Hf O O O O O O O O O Hf Hf O Hf O Hf Hf Hf Hf O O Hf O Hf O O O O O O O O Hf Hf O Hf Hf Hf O O O Hf O O O O O O Hf O Hf O O O O O O Hf Hf O O O Hf O O O O Hf Hf Tm O Tm O O O O O O Tb O O Tb O O Tb O Tm Tb Tm", "tags": "10110000110111101011100100001110110111110001000101110100000011100101001011211212112221121211122221221211121222221122222121121111121221211112221211111111111111111111", "positions_angstrom": [[3.324, 0.209, 11.091], [8.443, 6.073, 7.71], [5.565, 6.079, 12.318], [4.028, 3.305, 11.082], [9.724, 2.888, 8.191], [2.887, 0.908, 7.896], [4.263, 3.494, 6.864], [10.034, 6.24, 5.7], [0.727, 9.202, 10.029], [0.504, 0.776, 13.72], [4.219, 4.968, 6.197], [9.385, 6.549, 10.24], [4.873, 3.6, 9.684], [6.224, 10.188, 12.33], [1.968, 2.885, 13.017], [7.697, 0.242, 5.721], [0.36, 9.788, 14.391], [8.454, 5.959, 6.077], [7.569, 1.796, 11.416], [0.455, 2.107, 12.776], [3.925, 6.298, 12.255], [3.634, 6.554, 8.058], [2.22, 6.694, 5.894], [7.899, 4.394, 10.099], [1.938, 1.7, 6.809], [7.77, 4.581, 5.486], [6.352, 8.117, 5.98], [4.83, 7.526, 5.836], [3.365, 4.98, 13.128], [7.398, 0.164, 11.299], [4.407, 2.786, 13.738], [3.028, 2.708, 6.108], [8.905, 8.813, 8.885], [8.893, 5.448, 9.226], [8.655, 2.882, 7.004], [8.908, 2.044, 9.315], [7.893, 7.487, 12.975], [3.321, 6.127, 10.76], [5.3, 5.152, 9.521], [7.682, 2.78, 10.115], [7.491, 9.409, 8.364], [9.236, 10.458, 5.277], [0.541, 7.594, 7.795], [3.412, 3.368, 12.55], [6.641, 9.567, 5.248], [3.904, 3.24, 8.456], [10.012, 4.357, 8.826], [6.92, 10.067, 9.806], [6.643, 8.289, 7.563], [4.355, 6.488, 9.502], [5.031, 1.641, 14.852], [4.375, 5.504, 16.391], [7.672, 0.173, 7.355], [9.443, 2.314, 16.222], [0.144, 10.117, 7.562], [0.609, 8.67, 5.394], [5.844, 3.1, 6.692], [0.024, 8.908, 8.643], [0.727, 7.261, 6.194], [7.322, 1.73, 5.169], [10.469, 3.568, 16.424], [0.037, 3.579, 18.092], [5.04, 7.857, 9.892], [1.306, 0.767, 5.637], [0.179, 10.134, 5.932], [6.6, 6.642, 13.447], [0.671, 2.4, 7.61], [6.611, 1.919, 14.86], [3.73, 6.478, 6.461], [7.495, 7.1, 5.435], [6.156, 2.645, 9.56], [7.357, 3.101, 6.075], [7.821, 5.47, 19.931], [2.252, 1.606, 19.331], [7.498, 7.138, 23.403], [1.173, 3.455, 19.735], [6.89, 5.575, 14.663], [8.645, 1.888, 23.831], [4.186, 8.283, 16.461], [8.972, 3.64, 22.018], [9.491, 4.858, 16.178], [10.352, 8.894, 20.26], [3.395, 5.385, 23.828], [0.998, 3.636, 21.825], [0.959, 8.888, 23.784], [0.864, 0.107, 19.68], [8.881, 1.804, 18.282], [8.647, 8.886, 23.831], [6.644, 3.645, 19.753], [6.246, 3.64, 21.818], [3.916, 8.702, 18.401], [4.011, 2.042, 18.356], [0.96, 7.305, 19.621], [7.498, 3.638, 23.404], [3.401, 8.892, 23.827], [6.205, 8.89, 23.772], [4.837, 8.89, 22.298], [7.616, 6.652, 17.584], [10.089, 8.889, 22.309], [3.4, 1.889, 23.827], [7.588, 8.88, 19.453], [3.717, 3.638, 22.01], [7.963, 3.652, 18.179], [7.064, 8.759, 16.122], [2.095, 9.159, 19.058], [3.721, 7.139, 22.018], [2.776, 3.904, 18.615], [4.837, 1.89, 22.298], [7.501, 0.137, 23.404], [0.956, 1.89, 23.786], [10.088, 1.89, 22.31], [2.25, 3.637, 23.408], [6.424, 0.112, 19.585], [10.207, 7.182, 18.098], [8.97, 7.142, 22.013], [6.2, 5.389, 23.775], [2.25, 7.138, 23.409], [6.247, 7.137, 21.816], [1.0, 7.141, 21.824], [5.187, 5.366, 20.176], [3.72, 0.141, 22.011], [2.776, 6.771, 18.899], [5.716, 7.789, 14.257], [2.255, 0.138, 23.41], [4.184, 2.236, 16.197], [6.68, 7.151, 19.762], [7.525, 0.439, 17.86], [10.29, 1.944, 20.136], [5.064, 1.912, 20.121], [0.953, 5.393, 23.776], [5.319, 7.128, 18.271], [8.643, 5.391, 23.828], [4.834, 5.388, 22.3], [4.141, 5.361, 18.401], [6.204, 1.891, 23.771], [5.078, 8.848, 20.152], [0.17, 5.351, 20.012], [9.062, 5.433, 18.196], [5.312, 3.619, 18.242], [8.973, 0.138, 22.018], [0.999, 0.138, 21.829], [6.248, 0.138, 21.818], [6.002, 7.098, 16.224], [10.084, 5.392, 22.304], [4.594, 9.24, 11.365], [0.515, 8.63, 13.263], [3.382, 8.988, 14.653], [9.764, 3.059, 13.376], [4.719, 0.113, 18.262], [0.524, 1.815, 11.213], [8.667, 9.967, 11.999], [7.601, 1.82, 19.958], [4.598, 0.151, 14.524], [8.814, 9.017, 17.346], [9.378, 9.626, 15.136], [3.548, 7.78, 12.781], [9.777, 8.16, 11.608], [10.179, 0.205, 18.122], [1.426, 3.671, 15.85], [8.153, 3.469, 14.683], [1.589, 9.592, 15.436], [3.324, 4.056, 15.295], [1.819, 0.736, 9.834], [7.452, 9.425, 14.068]]}, "structure_after_r2SCAN": {"cell_angstrom": [10.5, 10.5, 29.0], "elements": "O O O O Si O Si O O O O O Si O O Si Si Si O Si Si O O O Si O Si O O Si O O O Si O O O O O Si Si O O Si O O O O O Si Si O O O O O O Si Si O Si O O O Si Si O O Si O O Si O O Hf Hf O O O O O O O O O Hf Hf O Hf O Hf Hf Hf Hf O O Hf O Hf O O O O O O O O Hf Hf O Hf Hf Hf O O O Hf O O O O O O Hf O Hf O O O O O O Hf Hf O O O Hf O O O O Hf Hf Tm O Tm O O O O O O Tb O O Tb O O Tb O Tm Tb Tm", "tags": "10110000110111101011100100001110110111110001000101110100000011100101001011211212112221121211122221221211121222221122222121121111121221211112221211111111111111111111", "positions_angstrom": [[3.442, 0.21, 11.092], [8.443, 6.073, 7.71], [5.875, 6.134, 12.223], [4.323, 3.315, 11.038], [9.724, 2.888, 8.191], [2.887, 0.908, 7.896], [4.263, 3.494, 6.864], [10.034, 6.24, 5.7], [0.776, 9.202, 10.004], [0.754, 0.863, 13.616], [4.219, 4.968, 6.197], [9.437, 6.564, 10.234], [5.008, 3.591, 9.568], [6.385, 10.241, 12.325], [2.279, 2.899, 12.935], [7.697, 0.242, 5.721], [0.649, 9.873, 14.276], [8.454, 5.959, 6.077], [7.594, 1.869, 11.413], [0.744, 2.206, 12.696], [4.228, 6.308, 12.17], [3.634, 6.554, 8.058], [2.22, 6.694, 5.894], [7.937, 4.413, 10.125], [1.938, 1.7, 6.809], [7.77, 4.581, 5.486], [6.352, 8.117, 5.98], [4.83, 7.526, 5.836], [3.736, 4.983, 13.093], [7.527, 0.228, 11.272], [4.744, 2.757, 13.655], [3.028, 2.708, 6.108], [8.908, 8.835, 8.911], [8.918, 5.472, 9.22], [8.655, 2.882, 7.004], [8.958, 2.027, 9.329], [8.137, 7.629, 12.941], [3.548, 6.039, 10.73], [5.452, 5.13, 9.333], [7.737, 2.804, 10.083], [7.491, 9.409, 8.364], [9.236, 10.458, 5.277], [0.541, 7.594, 7.795], [3.72, 3.37, 12.491], [6.641, 9.567, 5.248], [3.904, 3.24, 8.456], [10.012, 4.357, 8.826], [6.922, 10.082, 9.828], [6.643, 8.289, 7.563], [4.483, 6.444, 9.416], [5.404, 1.635, 14.752], [4.823, 5.569, 16.307], [7.672, 0.173, 7.355], [9.854, 2.37, 16.077], [0.144, 10.117, 7.562], [0.609, 8.67, 5.394], [5.844, 3.1, 6.692], [0.024, 8.908, 8.643], [0.727, 7.261, 6.194], [7.322, 1.73, 5.169], [10.883, 3.627, 16.233], [0.52, 3.647, 17.91], [5.184, 7.799, 9.803], [1.306, 0.767, 5.637], [0.179, 10.134, 5.932], [6.875, 6.737, 13.355], [0.671, 2.4, 7.61], [7.003, 1.828, 14.711], [3.73, 6.478, 6.461], [7.495, 7.1, 5.435], [6.27, 2.613, 9.406], [7.357, 3.101, 6.075], [8.361, 5.535, 19.778], [2.757, 1.666, 19.181], [8.09, 7.196, 23.248], [1.662, 3.517, 19.545], [7.216, 5.663, 14.566], [9.238, 1.946, 23.676], [4.514, 8.315, 16.372], [9.564, 3.698, 21.863], [9.9, 4.916, 16.017], [10.886, 8.956, 20.116], [3.987, 5.443, 23.674], [1.59, 3.694, 21.67], [1.551, 8.946, 23.629], [1.365, 0.166, 19.501], [9.377, 1.849, 18.117], [9.239, 8.944, 23.676], [7.173, 3.703, 19.593], [6.838, 3.698, 21.664], [4.41, 8.766, 18.283], [4.518, 2.096, 18.232], [1.468, 7.367, 19.458], [8.09, 3.696, 23.25], [3.993, 8.95, 23.673], [6.797, 8.948, 23.618], [5.429, 8.948, 22.143], [8.105, 6.73, 17.447], [10.681, 8.947, 22.154], [3.992, 1.947, 23.672], [8.128, 8.947, 19.318], [4.309, 3.696, 21.855], [8.456, 3.711, 18.023], [7.377, 8.845, 16.079], [2.569, 9.215, 18.854], [4.314, 7.197, 21.863], [3.269, 3.962, 18.436], [5.429, 1.948, 22.143], [8.093, 0.195, 23.25], [1.548, 1.948, 23.631], [10.681, 1.947, 22.155], [2.843, 3.695, 23.253], [6.949, 0.166, 19.423], [10.725, 7.219, 17.939], [9.562, 7.2, 21.858], [6.792, 5.447, 23.62], [2.843, 7.196, 23.254], [6.84, 7.195, 21.662], [1.592, 7.199, 21.669], [5.74, 5.427, 20.04], [4.312, 0.199, 21.856], [3.311, 6.834, 18.863], [5.976, 7.847, 14.198], [2.847, 0.196, 23.255], [4.645, 2.289, 16.111], [7.217, 7.218, 19.59], [8.012, 0.498, 17.7], [10.814, 2.006, 19.981], [5.604, 1.979, 19.983], [1.545, 5.451, 23.622], [5.805, 7.188, 18.146], [9.235, 5.449, 23.673], [5.426, 5.446, 22.145], [4.638, 5.42, 18.301], [6.797, 1.949, 23.617], [5.634, 8.906, 20.017], [0.701, 5.405, 19.878], [9.555, 5.504, 18.03], [5.815, 3.683, 18.109], [9.565, 0.196, 21.864], [1.591, 0.195, 21.674], [6.84, 0.196, 21.664], [6.397, 7.148, 16.107], [10.677, 5.45, 22.149], [4.845, 9.318, 11.167], [0.808, 8.691, 13.184], [3.662, 8.991, 14.539], [10.107, 3.199, 13.33], [5.223, 0.171, 18.145], [0.694, 1.957, 11.136], [8.841, 10.079, 11.918], [8.129, 1.871, 19.802], [4.954, 0.132, 14.539], [9.273, 9.047, 17.156], [9.661, 9.714, 15.012], [3.843, 7.791, 12.668], [9.928, 8.188, 11.6], [10.661, 0.255, 17.97], [1.838, 3.726, 15.67], [8.472, 3.532, 14.578], [1.874, 9.693, 15.334], [3.76, 4.12, 15.214], [1.889, 0.701, 9.825], [7.621, 9.625, 14.056]]}, "notes_on_the_results": {"known_limit": "Where our DFT code holds a lanthanide's 4f shell in the core, it uses pslibrary's PAW files with an added f projector. That projector was set by agreement with VASP, so a repeat in VASP isn't wholly independent. "}, "run_times": ["melt and quench of 2 cells with the learned potential PET-MAD, 64 runs (164 atoms): 1,967 to 5,433 s each on 4 vCPUs (AMD EPYC, Intel Xeon).", "r²SCAN relaxation in our DFT code, 128 runs (164 atoms): 155 to 978 s each on 16 vCPUs (AMD EPYC, Intel Xeon).", "HSE06 single point in our DFT code, 4 runs (164 atoms): 608 to 1,750 s each on 16 vCPUs (AMD EPYC, Intel Xeon)."]}